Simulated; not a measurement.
{"formula": "GaAs", "crystal": "GaAs", "space_group": "F-43m", "property": "how much a point defect lowers the lattice thermal conductivity", "of": {"defect": "Mn on Ga's site", "site": "4a (0, 0, 0)", "charge": 0, "unpaired_electrons": 4, "masses_amu": {"Mn": 54.9, "Ga": 69.7}, "1e20_per_cm3_as_percent_of_the_atoms": 0.23}, "method": {"programs": "VASP 6.6.1, with our own scripts for the relaxations and force constants", "steps": ["The defect's spin and starting structure were taken from a separate search of ours in VASP, among several structures. By that search's energies in r²SCAN, set against HSE06's band edges, this is its stable charge for Fermi levels from 0 to 0.24 eV above the valence-band top, in a gap of 1.36 eV.", "The aim was to relax it in r²SCAN in supercells of 64 and 216 sites, and in HSE06 and PBEsol in 64, and to take its force constants from moving the nearby atoms by ±0.02 Å, for its scattering of phonons. The runs have a cutoff of 420 eV and one k-point, away from Γ, but for r²SCAN's relaxation in the small supercell, which has 4 symmetric ones."], "sites_in_the_supercells": {"small": 64, "large": 216}}, "no_result": "Relaxed in r²SCAN, in the small supercell with 4 symmetric k-points, its highest filled level lies only 0.02 eV below the lowest empty one of that spin. Its vibrations would then mix those levels, which force constants don't describe.", "structure": {"host": {"cell_in_Å": {"r²SCAN": {"a": 5.672}, "HSE06": {"a": 5.667}, "PBEsol": {"a": 5.683}}, "sites_in_r²SCAN": [["Ga", "4a", 0.0, 0.0, 0.0], ["As", "4c", 0.25, 0.25, 0.25]], "starting_structure": "a measured one from the Crystallography Open Database"}}, "run_times": ["r²SCAN relaxation in VASP (64 atoms): 872 s on 32 vCPUs (AMD EPYC)."]}